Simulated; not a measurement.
{"formula": "CsNiPaSe3", "space_group": "P2_1/m", "property": "relaxed structure and formation energy", "method": {"name": "r²SCAN+rVV10", "program": "dft", "known_error": "On compounds of Pa to Cm in our tests, with or without rVV10, it missed over 50 measured formation enthalpies by 0.07 to 0.08 eV per atom and 147 volumes by 2.2% on average. Its competing phases and elements may have used any of our builds. Put on one zero, their energies agreed within 0.13 meV per atom in nine of ten, but about one magnetic run in fifty ended in another state."}, "notes": ["A learned potential took the relaxation's first steps, and DFT finished it. No distortion of lower symmetry was looked for, except any that an order of spins or orbitals brings, so the crystal may be unstable against one.", "The values with spin–orbit coupling rest on a further run, with no atom moved and the spins started along c. All the others leave it out. With Pa to Cm we haven't tested the coupling's effect on the formation energy against measurement, and it can differ much between functionals and between programs.", "The hull is built from a list of measured and predicted phases of these elements, in the same method. Most of those were relaxed by a learned potential and then loosely by DFT, which in a few left the potential's cell as it was.", "In our tests the cohesive energies of 22 transition metals missed by 0.4 eV per atom on average, and a compound carries its elements' errors in proportion.", "In our tests the cohesive energies of Th to Cm missed by up to 1 eV per atom.", "A label such as Se1 counts that element's sites, in the structure's order.", "Our list of phases has no other structure of this formula, so none was compared.", "Few compounds of Pa have been made, so a missing competing phase is likelier than usual.", "A partly filled 5f shell has several states in r²SCAN, and a calculation can end in one that is up to 0.1 eV per atom above the lowest, with another gap and another ranking of the magnetic orders.", "The moments on protactinium are the spins alone, without the orbital moment, which opposes the spin and is usually as large or larger. The real moments on protactinium, and their order, may be quite different, or they may vanish.", "Protactinium has no stable isotope, so this crystal is radioactive.", "Without a U, r²SCAN+rVV10 can turn an insulating sulfide or selenide with moments into a metal, as r²SCAN did GaV₄S₈ in our tests, though most such metals had no gap in HSE06 either."], "caution": "Some of these results are doubtful; see the notes after them.", "values": {"formation_energy_eV_per_atom": -1.304, "energy_above_hull_meV_per_atom": 63, "cohesive_energy_eV_per_atom": 4.75, "band_gap_eV": 0.0, "states_at_fermi_level_per_eV_per_atom": 0.32, "unenhanced_sommerfeld_coefficient_mJ_per_K2_per_mol_of_atoms": 0.76, "density_g_per_cm3": 6.29, "volume_Å3_per_atom": 29.02, "magnetic_order": "ferrimagnetic", "kind_of_order_is_decided_in_this_method": false, "net_moment_μB_per_formula_unit": 0.05, "formation_energy_with_spin_orbit_eV_per_atom": -1.315, "band_gap_with_spin_orbit_eV": 0.0, "states_at_fermi_level_with_spin_orbit_per_eV_per_atom": 0.45, "dimensions_of_bonding": 3, "is_polar": false, "nearest_neighbours_Å": {"Ni–Se": 2.38, "Pa–Se": 2.7, "Cs–Se": 3.52}, "neighbours": {"Cs": "7 Se at 3.52 to 3.63 Å", "Ni": "4 Se (1 at 2.38, 2 at 2.43 and 1 at 2.44 Å) and 2 Pa at 2.97 Å [NiSe₄, with angles of 102, 103, 111 and 118°]", "Pa": "6 Se at 2.70 to 2.92 Å and 2 Ni at 2.97 Å [PaSe₆ octahedron, angles 82 to 97°]", "Se1": "1 Ni at 2.38 Å, 2 Pa at 2.81 Å and 3 Cs (2 at 3.59 and 1 at 3.63 Å)", "Se2": "3 Pa (2 at 2.89 and 1 at 2.92 Å) and 2 Cs at 3.62 Å", "Se3": "3 Ni (2 at 2.43 and 1 at 2.44 Å), 1 Pa at 2.70 Å and 2 Cs at 3.52 Å"}, "shortest_distances_of_other_pairs_Å": {"Ni–Ni": 3.08}, "lowest_mixture_of_other_formulas": [{"formula": "CsPaSe3", "space_group": "Pm-3m", "share_of_atoms": 0.833, "formation_energy_eV_per_atom": -1.641, "structure_is_from": "OQMD"}, {"formula": "Ni", "share_of_atoms": 0.167}], "energy_above_that_mixture_meV_per_atom": 63}, "structure": {"cell": {"a": 9.622, "b": 4.01, "c": 9.925, "beta": 114.61}, "sites": [["Cs", "2e", 0.2255, 0.25, 0.2619], ["Ni", "2e", 0.0984, 0.25, 0.6194], ["Pa", "2e", 0.6977, 0.25, 0.1702], ["Se", "2e", 0.1152, 0.25, 0.865], ["Se", "2e", 0.5269, 0.25, 0.8491], ["Se", "2e", 0.8227, 0.25, 0.4692]], "relaxed_in": "r²SCAN+rVV10", "before_relaxation": {"source": "a calculated one from the Alexandria database", "space_group": "P2_1/m", "cell": {"a": 9.788, "b": 4.064, "c": 10.081, "beta": 115.1}, "sites": [["Cs", "2e", 0.2192, 0.25, 0.2568], ["Ni", "2e", 0.0963, 0.25, 0.6113], ["Pa", "2e", 0.6939, 0.25, 0.1714], ["Se", "2e", 0.1216, 0.25, 0.8588], ["Se", "2e", 0.5277, 0.25, 0.8515], ["Se", "2e", 0.8205, 0.25, 0.4686]]}}, "notes_on_the_results": {"notes": ["The states at the Fermi level are averaged over about 0.1 eV. Its bands overlap so little that this average may be what gives it most of them, so they and the Sommerfeld coefficient are only rough.", "Another order lies about as low in the rougher runs, and the net moment is small, so the kind of order isn't decided.", "Through its 4 Se, Ni shares edges with 2 Ni and 2 Pa, and corners with 2 Ni (Ni–Se–Ni 111°) and 1 Pa. Through its 6 Se, Pa shares edges with 2 Ni and 4 Pa, and a corner with 1 Ni. That count leaves out Cs.", "The formation energy is relative to bcc Cs, ferromagnetic fcc Ni, tetragonal Pa and trigonal Se.", "DFT often gives a metal weak moments that the real one lacks, so this one's may not be real.", "Any gap is under 0.05 eV, as the valence and conduction bands touch or nearly do. r²SCAN puts the filled 5f levels of protactinium too high and the empty ones too low, which can close a gap, and then makes its magnetic order unreliable.", "Spin–orbit coupling takes its largest spin moment from 0.29 to 0.19 μB."]}, "run_times": {"relaxation_and_ground_state": ["The learned potential PET-OMat, first guess at the structure, which DFT may not use (12 atoms): 9 s on 4 vCPUs (Intel Xeon).", "r²SCAN+rVV10 single point (12 atoms, 32 k-points, spin-polarised): 58 s on 4 vCPUs (Intel Xeon).", "r²SCAN+rVV10 single point, 35 runs: from 8 s (12 atoms, 100 k-points, light settings) to 88 s (24 atoms, 140 k-points, spin-polarised) on 16 vCPUs (Intel Xeon), summing to 22 min.", "r²SCAN+rVV10 relaxation (12 atoms, 120 k-points, spin-polarised, 6 steps): 51 s on 16 vCPUs (Intel Xeon).", "r²SCAN+rVV10 single point with band energies, 2 runs (12 atoms, 280 k-points, spin-polarised): 67 s (bands at 222 k-points) and 68 s (bands at 25 k-points) on 16 vCPUs (Intel Xeon).", "r²SCAN+rVV10 single point with density of states (12 atoms, 63 k-points, 504-point k-mesh for the density of states, spin-polarised): 24 s on 16 vCPUs (Intel Xeon).", "r²SCAN+rVV10+SOC single point with density of states (12 atoms, 63 k-points, 504-point k-mesh for the density of states): 3.5 min on 16 vCPUs (Intel Xeon).", "Together these used 7.9 vCPU-hours."]}}